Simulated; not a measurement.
{"formula": "Nb2FeCo3", "space_group": "P6_3/mmc", "property": "altermagnetism and spin splitting", "method": {"name": "r²SCAN", "program": "dft", "known_error": "Its classing of a given order agreed with a second analysis for all 137 antiferromagnets in our tests, so it is as sure as the calculated order and structure."}, "notes": ["The remaining notes are on the crystal's structure and ground state.", "r²SCAN puts the magnetic metals Cr, Fe and Co too low in energy beside many of their compounds, so one that has been made can seem unstable, most of all where that element is among its competing phases.", "r²SCAN can give a metal moments that are too large, or that the real one lacks, and can choose the wrong order."], "caution": "The crystal's structure or ground state is in some doubt; see the notes after the results.", "structure": {"cell": {"a": 4.888, "c": 7.613}, "sites": [["Nb", "4f", "1/3", "2/3", 0.0549], ["Fe", "2a", 0, 0, 0], ["Co", "6h", 0.8298, 0.6596, 0.25]], "relaxed_in": "r²SCAN", "starting_structure": "a calculated one from the Materials Project"}, "values": {"is_altermagnet": false, "largest_spin_moment_within_a_sphere_μB": 2.73, "best_other_order_less_best_altermagnet_meV_per_magnetic_atom": -109}, "ground_state": {"method": "r²SCAN", "program": "dft", "energy_above_hull_meV_per_atom": 86, "magnetic_order": "antiferromagnetic"}, "notes_on_the_results": {"notes": ["In the calculated order, spins are opposed in 2/3 of the Co–Co pairs at 2.39 Å and in none at 2.50 Å. The real crystal's pattern can be another.", "It isn't an altermagnet, since a translation takes one spin's atoms to the other's, which makes the two spins' bands the same at every k-point. Of the orders that were searched, the best altermagnet lies 109 meV per Fe or Co atom higher. That compares the best order of each sort on the structure and k-points of the search's rougher runs, and so leaves out what each gains by relaxing.", "The remaining notes are on the crystal's structure and ground state.", "In its magnetic order, a distortion strains the crystal by up to 1.0% and shifts atoms by up to 0.02 Å, which is averaged out in the structure that is given."]}}